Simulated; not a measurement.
{"formula": "LaAuSi3", "space_group": "P2/m", "property": "electric field gradients and quadrupole couplings", "method": {"name": "r²SCAN", "program": "dft", "known_error": "These runs use's own PAW data, which differ from the ground state's."}, "notes": ["The gradients are for atoms at rest. Vzz is the tensor's principal value of largest size. A coupling is the size of eQVzz/h, for the isotope's tabulated quadrupole moment Q (Stone, IAEA, INDC(NDS)-0833, 2021). A site's number counts its element's sites in the structure's order.", "Spin–orbit coupling is left out, which can move the gradients at and beside Au. In our tests it moved some heavy elements' by next to nothing, and Bi's in Bi₂Se₃ by over half."], "caution": "Some of these results are doubtful; see the notes after them.", "structure": {"cell": {"a": 4.355, "b": 4.185, "c": 11.19, "beta": 99.61}, "sites": [["La", "2m", 0.1807, 0, 0.3401], ["Au", "2n", 0.3294, 0.5, 0.779], ["Si", "2m", 0.4358, 0, 0.0981], ["Si", "2n", 0.1004, 0.5, 0.1045], ["Si", "2n", 0.2746, 0.5, 0.5519]], "relaxed_in": "r²SCAN", "starting_structure": "a calculated one from the Alexandria database"}, "values": {"sites": {"La": {"Vzz_1e21_V_per_m2": 1.63, "asymmetry": 0.52, "isotope": "139La", "quadrupole_coupling_size_MHz": 8.13, "highest_NQR_line_MHz": 1.69}, "Au": {"Vzz_1e21_V_per_m2": -14.7, "asymmetry": 0.21, "Vzz_axis": "at 14° to its shortest bond (to Si)", "isotope": "197Au", "quadrupole_coupling_size_MHz": 195, "highest_NQR_line_MHz": 98.0}, "Si1": {"Vzz_1e21_V_per_m2": -2.35, "asymmetry": 0.99}, "Si2": {"Vzz_1e21_V_per_m2": -3.46, "asymmetry": 0.02}, "Si3": {"Vzz_1e21_V_per_m2": 3.65, "asymmetry": 0.51}}}, "ground_state": {"method": "r²SCAN", "program": "dft", "energy_above_hull_meV_per_atom": 96, "magnetic_order": "none"}, "notes_on_the_results": {"notes": ["By Löwdin's projections in the DFT code, Au's d orbitals hold 9.50 electrons, and dxy + dx²−y² − (dxz + dyz)/2 − dz² is +0.02, with z along the axis of Vzz. These counts move charge from anions to cations, so they compare only between sites with like neighbours, and to about 0.03 electron. A positive imbalance makes Vzz more positive, but uneven p orbitals, which aren't counted, often outweigh it.", "The gradient at Au is less sure than the known error says. Those of linear gold(I) were 11 to 38% too small, and those of square-planar gold(III) up to 1.9 mm/s off, most of all where the measured one is near zero.", "At La, Si1, Si2 and Si3, a coarser mesh of k-points may change the gradient by up to a quarter, or by 0.04 × 10²¹ V/m² where it is small.", "Where the asymmetry is near 1, Vzz's sign and axis say little."]}, "run_times": {"this_property": ["r²SCAN single point with electric field gradients (10 atoms, 2,112 k-points): 27 s on 16 vCPUs (AMD EPYC).", "r²SCAN single point with electric field gradients on a coarser k-mesh as a check (10 atoms, 960 k-points): 2.7 min on 4 vCPUs (Intel Xeon).", "r²SCAN single point (10 atoms, 480 k-points): 12 s on 16 vCPUs (Intel Xeon).", "Together these used 21 vCPU-minutes."]}}